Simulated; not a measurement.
{"step": "Si–Si + H₂O → Si–OH + H–Si", "site": "a vacancy of O", "place": "0.9 Å into the amorphous SiO₂ from interface 1, the Si face, (0001), of 4H-SiC under SiO₂", "stack": "SiO₂ on the polar faces of 4H-SiC", "series": ["the reactions of one O vacancy (at O253, a vacancy of O) in a stack of SiO₂ on the polar faces of 4H-SiC, by the reagent", "the step Si–Si + H₂O → Si–OH + H–Si, at the O vacancy of amorphous SiO₂ in a stack of SiO₂ on the polar faces of 4H-SiC, by its depth at interface 1, the Si face, (0001), of 4H-SiC under SiO₂"], "model": "The clean cell has 282 atoms and is 11.1 × 11.1 Å in the plane. It repeats 15 Å of 4H-SiC and 11 Å of amorphous SiO₂, with no vacuum. In the plane the 4H-SiC has r²SCAN's lattice constant (a = 3.078 Å). The film is one small, fully bonded network of about 2.2 g/cm³, which stands in for the glass. Interface 1 has 11 Si–O bonds to the film, with one C adatom on three Si. Interface 2 has eight C–Si and three C–O bonds to the film. The cell is one of 48 networks that were annealed by switching bonds under a model of springs, with eight H atoms on chosen sorts of site. The learned potential PET-MAD relaxed the lowest, and r²SCAN chose among eight for a low energy, a clean gap, a small field in the channel and a usual density. The cell was aged until 47 anneals and pushes with PET-MAD proposed nothing that r²SCAN put 0.01 eV lower. r²SCAN then relaxed its atoms and its period. A real interface has many local structures, and this is only one.", "method": "Plane-wave PAW DFT in our DFT code, with waves that fade out about a cutoff of 510 eV and end at 561, the one k-point (¼, ¼, ¼) and 0.01 eV of Gaussian smearing. A model of springs sketched routes for this step, with its possible partners and the sides from which they meet. PET-MAD and another learned potential followed those, and proposed 2 routes. The meta-GGA r²SCAN took a single point at each one's top, and relaxed the ends of each, with all atoms free in a fixed lattice. It ran a climbing-image nudged elastic band of five inner images on 1 of them. The screened hybrid HSE06 then relaxed that route's ends and band again. The values in the double range-separated hybrid HISS are single points on HSE06's structures. The values in r²SCAN+rVV10 and the GGA RPBE are single points on r²SCAN's structures. The periodic images of each stage's fitted dipole are removed by this study's own model of layered dielectrics. Every functional's start, top and end were solved with a search for lower electronic states. This is one step at one site of one model, and another mechanism can be lower. The energies have no vibrations, tunnelling or temperature.", "known_errors": "Against 10 measured activation energies of H₂'s reaction with dangling bonds and of the H's loss, with zero-point terms, HSE06 was 0.35 eV off on average (16% of their size). That missed our marks, but beat predicting no change between like cases. The others' mean misses were: HISS 0.36 eV (17%), r²SCAN 0.39 eV (18%). At the Si and Ge of a channel, its barriers counted from H₂ in the gas were on average 0.33 eV too low (21%), and its energies to free an H atom 0.48 eV too high (18%). Some of the measured barriers count from H₂ dissolved in the oxide, which could move that first error by 0.1 eV (6%) either way. Those are all in Si, SiGe, SiC or SiO₂, and no other material's, passivant's or step's energy was checked. In 162 cases drawn at random, a wider search from another seed found a top over 0.1 eV lower in r²SCAN for 11, by up to 1.05 eV (65% of its barrier). In 124 cases, VASP's r²SCAN barrier on the same structures differed by 0.01 eV on average (0.9%). A site alone was relaxed once from the clean stack's structure, with no search for lower forms. ", "notes": ["In HSE06 and r²SCAN the step between the relaxed ends differs from its name, as Si215–O283 also forms.", "In HSE06 and r²SCAN the program warned that an end may lie above its minimum, which would make the barrier from it too low.", "In HSE06 the path passes a well of at least 1.00 eV, so it is more than one step, and only one of its tops was climbed.", "In r²SCAN the path passes a well of at least 0.81 eV, so it is more than one step, and only one of its tops was climbed."], "conventions": "The reaction energy is the end's less the start's. Each is this route's own local minimum, with the reactants or the products side by side, and their lowest form can lie well under it. Atoms keep their numbers in the clean stack, but for added ones and the site's own H, which follow those, and z runs across the layers. Each near atom is given in one periodic image, so a bond may cross the cell's edge. An IAO charge is an atom's charge in our DFT code's intrinsic atomic orbitals.", "bonds_in_HSE06": {"broken": ["Si169–Si215", "O283–H285"], "formed": ["Si169–O283", "Si215–O283", "Si215–H285"]}, "barrier_eV": {"HSE06": 2.09, "HISS": 2.09, "r²SCAN": 1.95, "r²SCAN+rVV10": 1.96, "RPBE": 2.39}, "reverse_barrier_eV": {"HSE06": 2.37, "HISS": 2.57, "r²SCAN": 2.2, "r²SCAN+rVV10": 2.16, "RPBE": 2.21}, "reaction_energy_eV": {"HSE06": -0.27, "HISS": -0.48, "r²SCAN": -0.25, "r²SCAN+rVV10": -0.2, "RPBE": 0.18}, "eV over the neutral site alone and H₂O in the gas": {"start": {"HSE06": -0.15, "HISS": -0.23, "r²SCAN": -0.38, "r²SCAN+rVV10": -0.61, "RPBE": 0.29}, "top": {"HSE06": 1.95, "HISS": 1.86, "r²SCAN": 1.57, "r²SCAN+rVV10": 1.35, "RPBE": 2.69}, "end": {"HSE06": -0.42, "HISS": -0.71, "r²SCAN": -0.63, "r²SCAN+rVV10": -0.81, "RPBE": 0.48}}, "agreement_of_the_functionals": {"spread_of_the_barrier": "0.44 eV, or 21% of HSE06's barrier", "all_give_the_reaction_energy_one_sign": false}, "paths": {"HSE06": {"distance_along_it_angstrom": [0.0, 3.65, 7.78, 10.43, 12.54, 15.2, 19.63], "uncorrected_energy_eV": [0.0, 0.67, 1.42, 0.41, 0.68, 2.1, -0.27], "lengths_angstrom": {"Si169–Si215": [2.62, 2.62, 2.64, 2.68, 2.69, 3.17, 3.29], "Si169–O283": [7.49, 6.54, 4.12, 3.42, 3.46, 2.96, 1.67], "Si215–O283": [6.94, 5.89, 3.69, 3.36, 3.41, 2.92, 1.97], "Si215–H285": [6.21, 5.74, 4.23, 3.9, 2.48, 1.85, 1.46], "O283–H285": [0.96, 0.96, 0.96, 1.1, 1.04, 1.33, 2.13]}}, "r²SCAN": {"distance_along_it_angstrom": [0.0, 3.48, 7.62, 10.25, 12.42, 15.12, 19.57], "uncorrected_energy_eV": [0.0, 0.61, 1.43, 1.05, 0.62, 1.96, -0.24], "lengths_angstrom": {"Si169–Si215": [2.61, 2.62, 2.64, 2.71, 2.69, 3.16, 3.27], "Si169–O283": [7.48, 6.65, 4.13, 3.25, 3.47, 2.98, 1.68], "Si215–O283": [6.93, 6.03, 3.7, 3.26, 3.41, 2.93, 1.96], "Si215–H285": [6.18, 5.74, 4.24, 2.49, 2.47, 1.86, 1.45], "O283–H285": [0.96, 0.96, 0.96, 1.02, 1.06, 1.33, 2.13]}}}, "hydrogen's_vibrations_in_r²SCAN": {"moving_atoms_with_all_others_held": ["H285"], "harmonic_modes_per_cm": {"start": [420, 1108, 3701], "top": ["1240i", 970, 1350], "end": [669, 1270, 2330]}, "zero_point_energy_to_add_eV": {"barrier": {"H": -0.18, "D": -0.128}, "reverse_barrier": {"H": -0.121, "D": -0.086}, "reaction_energy": {"H": -0.059, "D": -0.042}}}, "rates": {"about": "Estimates as (kT/h) exp(−barrier/kT), with any zero-point term above, and with no entropy or tunnelling. They are for atoms that already lie as at that end, so the supply of a reactant isn't in them. A barrier under 0.15 eV has none, nor has a path with no top between its ends, or an end that is held or that lies over a dip. The isotope ratio is from the harmonic partition functions of the modes above. An error of 0.1 eV is a factor of 18 at 125 °C, and of 6 at 400 °C.", "forward at 125 °C": {"log10_per_second": {"HSE06": -11.3, "HISS": -11.3, "r²SCAN": -9.5, "r²SCAN+rVV10": -9.6, "RPBE": -15.1}, "spread_in_decades": 5.6, "rate_over_that_with_D_for_every_moving_H": 5.3}, "forward at 400 °C": {"log10_per_second": {"HSE06": -1.2, "HISS": -1.2, "r²SCAN": -0.1, "r²SCAN+rVV10": -0.2, "RPBE": -3.4}, "spread_in_decades": 3.3, "rate_over_that_with_D_for_every_moving_H": 2.8}, "reverse at 125 °C": {"log10_per_second": {"HSE06": -15.5, "HISS": -18.1, "r²SCAN": -13.4, "r²SCAN+rVV10": -12.9, "RPBE": -13.5}, "spread_in_decades": 5.2, "rate_over_that_with_D_for_every_moving_H": 3.0}, "reverse at 400 °C": {"log10_per_second": {"HSE06": -3.7, "HISS": -5.2, "r²SCAN": -2.4, "r²SCAN+rVV10": -2.1, "RPBE": -2.5}, "spread_in_decades": 3.1, "rate_over_that_with_D_for_every_moving_H": 2.0}}, "electrons_in_HSE06": {"gap of 4H-SiC, eV": 3.13, "start": {"iao_charges": {"O283": -0.73, "H284": 0.41, "H285": 0.4, "Si215": 1.41, "Si169": 0.72}}, "top": {"iao_charges": {"O283": -0.72, "H284": 0.4, "H285": 0.14, "Si215": 1.46, "Si169": 0.94}, "localised orbitals over the valence edge of 4H-SiC": [{"eV": 1.4, "spin": "both", "filling": 1.0, "largest_shares": {"C181": 0.52}}, {"eV": 3.34, "spin": "both", "filling": 0.0, "largest_shares": {"Si169": 0.27, "Si215": 0.1, "H285": 0.09, "C164": 0.05}}]}, "end": {"iao_charges": {"O283": -0.77, "H284": 0.38, "H285": -0.22, "Si215": 1.55, "Si169": 1.25}}}, "ends_in_HSE06": {"start": [{"atom": "O283", "bonds_angstrom": {"H285": 0.959, "H284": 0.967}, "bond_angles_degrees": [105.3]}, {"atom": "H284", "bonds_angstrom": {"O283": 0.967}}, {"atom": "H285", "bonds_angstrom": {"O283": 0.959}}, {"atom": "Si215", "bonds_angstrom": {"O278": 1.636, "O250": 1.649, "O232": 1.65, "Si169": 2.618}, "bond_angles_degrees": [104.4, 105.9, 106.4, 109.1, 111.5, 119.0]}, {"atom": "Si169", "bonds_angstrom": {"C157": 1.926, "C162": 1.93, "C164": 1.941, "Si215": 2.618}, "bond_angles_degrees": [104.5, 106.4, 106.9, 108.9, 113.0, 116.9]}], "end": [{"atom": "O283", "bonds_angstrom": {"H284": 0.982, "Si169": 1.673, "Si215": 1.973}, "bond_angles_degrees": [113.9, 116.6, 128.4]}, {"atom": "H284", "bonds_angstrom": {"O283": 0.982}}, {"atom": "H285", "bonds_angstrom": {"Si215": 1.455}}, {"atom": "Si215", "bonds_angstrom": {"H285": 1.455, "O278": 1.642, "O232": 1.661, "O250": 1.662, "O283": 1.973}}, {"atom": "Si169", "bonds_angstrom": {"O283": 1.673, "C164": 1.876, "C157": 1.883, "C162": 1.918}, "bond_angles_degrees": [97.9, 102.4, 109.4, 110.7, 114.7, 121.4]}]}, "near_atoms_in_HSE06_angstrom": {"start": {"H285": [3.52, 3.8, 1.55], "O283": [4.05, 4.29, 0.93], "Si215": [-0.81, -0.65, 1.21], "H284": [3.66, 5.18, 0.9], "Si169": [-0.83, -0.89, -1.39], "O278": [0.46, 0.32, 1.56], "C157": [-0.4, 0.84, -2.12], "Si175": [1.34, 1.55, -1.68], "O230": [-1.57, 2.33, 0.04], "O234": [2.17, -1.93, 0.01], "O250": [-0.59, -2.11, 1.95], "Si170": [-1.68, 2.09, -1.59], "O232": [-2.1, 0.06, 1.96], "C164": [0.43, -2.14, -2.17], "Si180": [2.15, -1.66, -1.62], "Si200": [1.53, 0.74, 2.7], "C162": [-2.55, -1.44, -2.09], "O222": [0.45, -3.91, 0.03], "Si194": [1.94, -3.45, 0.56], "O238": [-4.08, -0.3, 0.03], "Si167": [-3.86, -0.19, -1.59], "Si177": [0.09, -3.91, -1.59], "Si142": [-0.41, 0.82, -4.07], "C181": [1.67, 3.06, -0.44], "O244": [1.63, 2.37, 2.84], "Si199": [-2.41, 0.82, 3.37], "Si218": [-1.0, -3.36, 2.91], "Si149": [0.43, -2.14, -4.08], "H182": [1.61, 3.09, 0.64], "Si178": [3.18, 3.45, -1.69], "Si147": [-2.55, -1.43, -4.04], "O277": [3.0, -4.51, -0.1], "Si203": [1.65, 3.64, 3.85], "O226": [-4.88, 3.05, 0.07], "Si211": [-4.71, 3.81, 1.51], "O247": [1.91, 5.06, 3.08], "O281": [-5.52, 3.2, 2.77], "O264": [-4.63, 5.42, 1.49], "H183": [-5.27, -5.25, -0.26]}, "top, those over 0.1 Å from the start": {"H285": [0.0, 0.0, 0.0], "O283": [1.03, 0.82, -0.17], "Si215": [-0.97, -0.51, 1.49], "H284": [1.76, 0.66, 0.48], "Si169": [-0.85, -0.93, -1.65], "O278": [0.1, 0.47, 2.17], "C157": [-0.46, 0.77, -2.28], "Si175": [1.29, 1.25, -1.77], "O250": [-0.78, -2.06, 1.96], "O232": [-2.36, 0.13, 2.06], "Si200": [1.45, 0.88, 2.92], "Si142": [-0.44, 0.77, -4.17], "C181": [1.93, 3.82, -0.27], "O244": [1.63, 2.46, 3.14], "Si199": [-2.59, 0.9, 3.5], "Si218": [-1.09, -3.34, 2.93], "H182": [2.05, 4.33, 0.67], "Si203": [1.57, 3.8, 4.05], "O226": [-5.04, 3.11, 0.07], "O247": [1.86, 5.19, 3.26]}, "end, those over 0.1 Å from the start": {"H285": [-2.07, -0.2, 0.48], "O283": [-0.13, -0.91, -0.07], "Si215": [-1.13, -0.44, 1.57], "H284": [0.73, -1.34, 0.1], "Si169": [-0.68, -0.94, -1.65], "O278": [0.05, 0.65, 1.9], "C157": [-0.35, 0.82, -2.22], "O230": [-1.48, 2.28, 0.02], "O234": [2.2, -2.0, -0.07], "O250": [-0.7, -1.97, 2.04], "O232": [-2.28, -0.04, 2.7], "C164": [0.52, -2.22, -2.32], "Si180": [2.22, -1.72, -1.72], "Si200": [1.34, 0.88, 2.83], "O244": [1.58, 2.48, 3.05], "Si199": [-2.67, 0.93, 3.9], "Si218": [-1.08, -3.19, 3.02], "Si149": [0.49, -2.2, -4.18], "H182": [1.74, 3.06, 0.63], "Si203": [1.52, 3.79, 3.99], "O226": [-5.06, 3.15, 0.06], "O247": [1.79, 5.18, 3.19], "O281": [-5.59, 3.29, 2.73]}}, "in_a_second_code_eV": {"about": "r²SCAN single points on the same structures, over the start and uncorrected.", "VASP 6.6.1": {"top": 1.97, "end": -0.24}, "our DFT code": {"top": 1.96, "end": -0.24}}, "run_times": ["r²SCAN relaxation in our DFT code (282 atoms): 48 s on 16 vCPUs (AMD EPYC).", "r²SCAN single point with a search for lower states in our DFT code, 5 runs (281 to 284 atoms): 88 to 240 s each on 16 vCPUs (AMD EPYC, Intel Xeon).", "searches for saddles and their ends with a learned potential, and not DFT (284 atoms): 107 s on one shared H100.", "r²SCAN single point in our DFT code, 2 runs (284 atoms): 38 to 48 s each on 16 vCPUs (AMD EPYC, Intel Xeon 6975P-C).", "r²SCAN relaxation of a reaction's end in our DFT code, 5 runs (281 to 284 atoms): 54 to 153 s each on 16 vCPUs (AMD EPYC, Intel Xeon).", "search of the reaction's routes with the learned potential PET-MAD (284 atoms): 1,219 s on 16 vCPUs (AMD EPYC).", "r²SCAN elastic band in our DFT code (284 atoms): 5,454 s on 16 vCPUs (Intel Xeon).", "HSE06 relaxation in our DFT code (282 atoms): 221 s on 16 vCPUs (AMD EPYC).", "HSE06 single point with a search for lower states in our DFT code, 2 runs (281 to 282 atoms): 29 to 32 s each on one H200.", "HSE06 relaxation of a reaction's end in our DFT code, 3 runs (281 to 284 atoms): 220 to 470 s each on 16 vCPUs (AMD EPYC, Intel Xeon).", "HSE06 elastic band in our DFT code (284 atoms): 6,384 s on 32 vCPUs (Intel Xeon).", "HSE06 single point with a search for lower states in our DFT code, 3 runs (284 atoms): 30 to 31 s each on one H100.", "HISS single point with a search for lower states in our DFT code, 3 runs (284 atoms): 46 s each on one H100.", "HISS single point with a search for lower states in our DFT code, 2 runs (281 to 282 atoms): 45 to 53 s each on one H200.", "RPBE single point with a search for lower states in our DFT code, 5 runs (281 to 284 atoms): 57 to 129 s each on 16 vCPUs (AMD EPYC, Intel Xeon).", "r²SCAN+rVV10 single point with a search for lower states in our DFT code, 5 runs (281 to 284 atoms): 80 to 283 s each on 16 vCPUs (AMD EPYC, Intel Xeon).", "r²SCAN displacements of hydrogen in our DFT code, 3 runs (284 atoms): 184 to 395 s each on 16 vCPUs (AMD EPYC 9755, Intel Xeon)."]}